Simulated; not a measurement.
{"material": "amorphous Mg₀.₆Sr₀.₄O₁ on 4H-SiC", "family": "amorphous insulators on GaN and silicon carbide", "design": {"channel": "4H-SiC", "host": "Mg", "guest": "Sr", "share": 0.4, "nitrogen": 0}, "what": "one cell of amorphous Mg₀.₆Sr₀.₄O₁", "formula": "Mg36Sr24O60", "method": "Quenched from the melt with the learned potential PET-MAD, which also gave the vibrations, and relaxed with its cell in r²SCAN (our DFT code). The gap with vibrations is from one snapshot, so its difference from the gap at rest is noisy. A gap is at Γ. It passes over one filled level for every 20 anions, and up to as many empty ones that are spread over fewer than ten atoms. The optical permittivity is from r²SCAN in VASP.", "check_against_measurements": {"summary": "Barriers for holes were compared with 18 photoemission values from three groups, mostly of simple oxides on GaN. A change of insulator within one group's values was 0.63 eV off, against 1.03 eV for predicting no change, but among the metal oxides alone it was hardly better than predicting no change. Barriers for electrons failed the same check (1.6 eV off, no better than no change), and oxynitrides, the interface's own dipole and the other properties are unchecked.", "properties": {"barrier for holes": {"bar": "missed, with an error in a change of 0.63 eV, where 0.5 was allowed and predicting no change gives 1.03", "least_change_taken_as_resolved": "0.65 eV"}}, "failed": {"barrier for electrons": "an error in a change of 1.63 eV, against a bar of 0.50 and 1.60 for predicting no change"}}, "known_limit": "Against 12 measured cases on GaN and SiC, ten of this method's conduction edges were within about 0.8 eV, as often high as low. MgO's was about 3 eV too low, and that of an oxide of Al and Ti 1.5 eV too high. So a change in the barrier for electrons between insulators was no better than predicting none.", "caveats": ["By our own rule, a cell is partly crystallised if its cations' strongest Bragg peak is over half a perfect crystal's. Glassy ones have 0.15 to 0.4 of it, and some lie between.", "The hybrid's gaps of these glasses can miss those of real films by about 2 eV either way. Silica's is 9.9 eV against a measured 8.9 (Afanas'ev and Stesmans, 2000), and MgO's barriers on GaN are 2.3 eV for holes and 0.1 for electrons, against a measured 1.2 and 2.8 (Supardan and colleagues, 2019)."], "quench_ps": 13.8, "partly_crystallised": false, "density_g_cm3": 3.647, "optical_permittivity_zz": 3.058, "gap_ev": {"r2scan": 3.232, "hse06": 4.166, "dielectric_dependent_pbe0": 5.583, "dielectric_dependent_pbe0_with_vibrations": 5.222}, "cations": {"Mg": {"anions_around": 4.333, "median_bond_angstrom": 2.001}, "Sr": {"anions_around": 5.625, "median_bond_angstrom": 2.528}}, "largest_force_left_ev_angstrom": 0.032, "structure_from_learned_potential": {"lattice_angstrom": [[12.159, 0.0, 0.0], [0.0, 12.159, 0.0], [0.0, 0.0, 12.159]], "sites_fractional": [["O", 0.5649, 0.8039, 0.231], ["O", 0.6958, 0.945, 0.7624], ["Sr", 0.1842, 0.7833, 0.2391], ["O", 0.1454, 0.1217, 0.476], ["O", 0.0439, 0.2296, 0.6685], ["Mg", 0.6945, 0.8549, 0.3254], ["Mg", 0.644, 0.748, 0.0932], ["O", 0.5214, 0.6516, 0.0459], ["Sr", 0.5374, 0.4414, 0.936], ["Sr", 0.9485, 0.8947, 0.4296], ["O", 0.9932, 0.3082, 0.3832], ["O", 0.3446, 0.0982, 0.8655], ["Mg", 0.7429, 0.1054, 0.8273], ["O", 0.9807, 0.7622, 0.1706], ["Mg", 0.798, 0.2852, 0.9567], ["Sr", 0.0102, 0.873, 0.8188], ["Mg", 0.6075, 0.2976, 0.419], ["O", 0.865, 0.4997, 0.2954], ["Sr", 0.0224, 0.1241, 0.9444], ["Mg", 0.9964, 0.1578, 0.4461], ["Mg", 0.3914, 0.1036, 0.2863], ["Sr", 0.2405, 0.7708, 0.9251], ["Mg", 0.6225, 0.5851, 0.7237], ["Mg", 0.4339, 0.3819, 0.3038], ["Mg", 0.7773, 0.9884, 0.0479], ["O", 0.9225, 0.0742, 0.3393], ["O", 0.3044, 0.4544, 0.3752], ["O", 0.8008, 0.7445, 0.3835], ["Mg", 0.8215, 0.5411, 0.8044], ["O", 0.9077, 0.6068, 0.9324], ["Sr", 0.9862, 0.3959, 0.5696], ["O", 0.4582, 0.0014, 0.6487], ["O", 0.4606, 0.3989, 0.1471], ["Mg", 0.9041, 0.1643, 0.693], ["O", 0.0611, 0.5495, 0.457], ["Mg", 0.8837, 0.7181, 0.0398], ["Sr", 0.2567, 0.2806, 0.458], ["O", 0.3365, 0.6601, 0.2561], ["O", 0.3259, 0.1919, 0.6446], ["O", 0.6323, 0.8891, 0.0088], ["Mg", 0.6079, 0.0672, 0.6581], ["Mg", 0.2151, 0.5265, 0.5002], ["Mg", 0.0906, 0.0737, 0.618], ["Mg", 0.1141, 0.3703, 0.0129], ["O", 0.6825, 0.4602, 0.8051], ["Sr", 0.2761, 0.5002, 0.1549], ["O", 0.5507, 0.6716, 0.5814], ["O", 0.1837, 0.2193, 0.0469], ["O", 0.6611, 0.923, 0.4716], ["O", 0.721, 0.9781, 0.2101], ["Mg", 0.8685, 0.6706, 0.2618], ["O", 0.7118, 0.3821, 0.0544], ["Mg", 0.1934, 0.2766, 0.6964], ["Mg", 0.4368, 0.2092, 0.7771], ["Sr", 0.434, 0.6025, 0.4184], ["O", 0.9096, 0.834, 0.6331], ["O", 0.1094, 0.7001, 0.7704], ["O", 0.3906, 0.3353, 0.8597], ["Sr", 0.279, 0.4849, 0.788], ["O", 0.5812, 0.1884, 0.5397], ["Mg", 0.9876, 0.9069, 0.0856], ["Mg", 0.4302, 0.7386, 0.1567], ["O", 0.842, 0.2653, 0.8006], ["Mg", 0.8331, 0.3414, 0.3482], ["O", 0.5675, 0.4535, 0.3688], ["O", 0.3227, 0.8323, 0.0905], ["O", 0.4399, 0.2378, 0.3681], ["O", 0.402, 0.7923, 0.807], ["O", 0.3752, 0.0202, 0.424], ["O", 0.1459, 0.8642, 0.4181], ["Mg", 0.8425, 0.976, 0.6709], ["O", 0.9292, 0.0556, 0.1066], ["O", 0.1739, 0.5297, 0.9627], ["O", 0.4713, 0.0703, 0.1519], ["Mg", 0.2168, 0.0072, 0.395], ["Mg", 0.8247, 0.101, 0.2232], ["Sr", 0.8922, 0.4738, 0.0897], ["O", 0.5851, 0.1584, 0.7924], ["Mg", 0.5102, 0.6966, 0.8892], ["O", 0.7287, 0.2299, 0.2889], ["O", 0.4653, 0.5716, 0.7925], ["O", 0.94, 0.0579, 0.5622], ["O", 0.2328, 0.0736, 0.2501], ["Sr", 0.71, 0.7857, 0.6206], ["Mg", 0.2781, 0.2407, 0.922], ["Mg", 0.4345, 0.1294, 0.5275], ["O", 0.1117, 0.9255, 0.9871], ["Sr", 0.2845, 0.0261, 0.0642], ["Mg", 0.0286, 0.4599, 0.3219], ["Mg", 0.7273, 0.8396, 0.8809], ["Mg", 0.9901, 0.3394, 0.8177], ["O", 0.7681, 0.6579, 0.1338], ["O", 0.0869, 0.4202, 0.176], ["O", 0.7368, 0.1351, 0.9897], ["Sr", 0.1886, 0.799, 0.604], ["Mg", 0.4217, 0.6805, 0.6825], ["Sr", 0.7469, 0.1, 0.4553], ["O", 0.9122, 0.0427, 0.8008], ["Mg", 0.3113, 0.0388, 0.7161], ["O", 0.7586, 0.1176, 0.652], ["O", 0.9593, 0.3239, 0.9809], ["Sr", 0.5992, 0.2242, 0.1268], ["Sr", 0.726, 0.5529, 0.4604], ["O", 0.7616, 0.3547, 0.4913], ["Mg", 0.5709, 0.9502, 0.1531], ["Sr", 0.6864, 0.3093, 0.6782], ["O", 0.1712, 0.9677, 0.7014], ["O", 0.3077, 0.6448, 0.5714], ["Sr", 0.6262, 0.5103, 0.1791], ["Sr", 0.4767, 0.8773, 0.494], ["O", 0.1533, 0.3161, 0.8466], ["O", 0.1984, 0.4068, 0.6055], ["Mg", 0.0506, 0.581, 0.8655], ["Sr", 0.0796, 0.1931, 0.2123], ["Sr", 0.5067, 0.9673, 0.8614], ["O", 0.7819, 0.5958, 0.6464], ["O", 0.8607, 0.8618, 0.9759], ["Sr", 0.9693, 0.6484, 0.6204], ["O", 0.6579, 0.7114, 0.8229], ["O", 0.9737, 0.4859, 0.7529]]}, "structure_after_r2scan": {"lattice_angstrom": [[12.197, -0.081, 0.039], [-0.081, 12.594, 0.022], [0.039, 0.022, 11.673]], "sites_fractional": [["O", 0.5656, 0.8037, 0.24], ["O", 0.6939, 0.9543, 0.7714], ["Sr", 0.1474, 0.7176, 0.2966], ["O", 0.1253, 0.1088, 0.436], ["O", 0.0375, 0.2293, 0.6273], ["Mg", 0.6885, 0.8518, 0.3436], ["Mg", 0.6502, 0.7403, 0.107], ["O", 0.5354, 0.6347, 0.0647], ["Sr", 0.5384, 0.4416, 0.9366], ["Sr", 0.9368, 0.9085, 0.4178], ["O", 0.0229, 0.3304, 0.3912], ["O", 0.3382, 0.0967, 0.8738], ["Mg", 0.7485, 0.1, 0.8424], ["O", 0.9804, 0.7496, 0.182], ["Mg", 0.798, 0.276, 0.9728], ["Sr", 0.0151, 0.8814, 0.8092], ["Mg", 0.6219, 0.3094, 0.4219], ["O", 0.8677, 0.4959, 0.2972], ["Sr", 0.0007, 0.1199, 0.9614], ["Mg", 0.987, 0.1871, 0.4566], ["Mg", 0.3814, 0.0854, 0.2888], ["Sr", 0.2474, 0.7513, 0.9012], ["Mg", 0.6195, 0.5976, 0.7327], ["Mg", 0.4264, 0.3737, 0.3092], ["Mg", 0.7997, 0.9627, 0.0757], ["O", 0.8947, 0.1704, 0.3243], ["O", 0.3029, 0.4601, 0.3636], ["O", 0.7992, 0.7437, 0.3955], ["Mg", 0.8314, 0.5435, 0.7973], ["O", 0.914, 0.6078, 0.9304], ["Sr", 0.9825, 0.4193, 0.5689], ["O", 0.4571, 0.0435, 0.671], ["O", 0.4607, 0.3951, 0.1458], ["Mg", 0.9046, 0.1674, 0.6906], ["O", 0.0746, 0.5743, 0.4322], ["Mg", 0.8874, 0.7142, 0.0407], ["Sr", 0.2248, 0.2866, 0.445], ["O", 0.326, 0.6763, 0.2316], ["O", 0.3, 0.1963, 0.6368], ["O", 0.6579, 0.8842, 0.0285], ["Mg", 0.6068, 0.092, 0.6691], ["Mg", 0.2198, 0.5268, 0.4935], ["Mg", 0.0841, 0.068, 0.5942], ["Mg", 0.1057, 0.3425, 0.0404], ["O", 0.6843, 0.4736, 0.798], ["Sr", 0.2863, 0.511, 0.1346], ["O", 0.5629, 0.6531, 0.5769], ["O", 0.1766, 0.205, 0.0606], ["O", 0.661, 0.9265, 0.4888], ["O", 0.7301, 0.982, 0.2395], ["Mg", 0.8654, 0.6637, 0.2719], ["O", 0.7052, 0.3753, 0.0475], ["Mg", 0.1758, 0.2801, 0.6916], ["Mg", 0.4434, 0.1959, 0.7922], ["Sr", 0.4393, 0.6091, 0.3968], ["O", 0.8998, 0.8486, 0.6293], ["O", 0.0998, 0.7104, 0.7513], ["O", 0.3906, 0.3246, 0.8678], ["Sr", 0.2879, 0.4714, 0.7853], ["O", 0.5738, 0.2043, 0.5415], ["Mg", 0.0132, 0.883, 0.0916], ["Mg", 0.4376, 0.744, 0.1434], ["O", 0.8486, 0.2608, 0.8122], ["Mg", 0.8446, 0.3255, 0.3427], ["O", 0.5604, 0.4486, 0.3777], ["O", 0.4129, 0.8148, 0.9936], ["O", 0.4015, 0.2276, 0.3623], ["O", 0.3866, 0.8136, 0.7213], ["O", 0.3662, 0.0136, 0.4419], ["O", 0.1249, 0.856, 0.4325], ["Mg", 0.8307, 0.9847, 0.6644], ["O", 0.9498, 0.0187, 0.1356], ["O", 0.198, 0.5648, 0.9357], ["O", 0.4746, 0.0558, 0.1554], ["Mg", 0.2133, 0.9849, 0.396], ["Mg", 0.8033, 0.1271, 0.2009], ["Sr", 0.8914, 0.4788, 0.0854], ["O", 0.5984, 0.1714, 0.8207], ["Mg", 0.5068, 0.6988, 0.9135], ["O", 0.6951, 0.2461, 0.2827], ["O", 0.4573, 0.5872, 0.8032], ["O", 0.9276, 0.0592, 0.5441], ["O", 0.2375, 0.0225, 0.2385], ["Sr", 0.7137, 0.7835, 0.6187], ["Mg", 0.27, 0.2315, 0.9273], ["Mg", 0.4211, 0.1489, 0.5229], ["O", 0.1332, 0.8909, 0.9848], ["Sr", 0.2941, 0.9951, 0.0515], ["Mg", 0.035, 0.4658, 0.312], ["Mg", 0.7328, 0.8452, 0.8856], ["Mg", 0.9847, 0.3434, 0.8381], ["O", 0.7719, 0.6508, 0.1376], ["O", 0.0932, 0.4513, 0.1579], ["O", 0.7745, 0.1239, 0.0235], ["Sr", 0.2133, 0.8036, 0.6115], ["Mg", 0.4251, 0.6724, 0.6652], ["Sr", 0.7316, 0.1037, 0.4432], ["O", 0.913, 0.0467, 0.7989], ["Mg", 0.2985, 0.0535, 0.7157], ["O", 0.757, 0.1269, 0.6524], ["O", 0.9535, 0.3131, 0.0057], ["Sr", 0.5681, 0.2269, 0.1204], ["Sr", 0.7216, 0.5466, 0.471], ["O", 0.7729, 0.3557, 0.4938], ["Mg", 0.5836, 0.9487, 0.1629], ["Sr", 0.6937, 0.3128, 0.6882], ["O", 0.1646, 0.9762, 0.6905], ["O", 0.3126, 0.6429, 0.5501], ["Sr", 0.634, 0.4943, 0.1849], ["Sr", 0.4733, 0.8959, 0.5404], ["O", 0.1429, 0.3074, 0.8542], ["O", 0.1899, 0.4144, 0.6054], ["Mg", 0.0568, 0.5884, 0.8537], ["Sr", 0.0841, 0.1395, 0.2302], ["Sr", 0.5, 0.9427, 0.8543], ["O", 0.8019, 0.6076, 0.6451], ["O", 0.8768, 0.855, 0.9757], ["Sr", 0.9735, 0.6808, 0.5908], ["O", 0.6434, 0.7296, 0.8257], ["O", 0.9774, 0.4778, 0.7626]]}, "run_times": ["r²SCAN and HSE06 on the channel's crystal in our DFT code (8 atoms): 8 s on 16 vCPUs (Intel Xeon).", "melt, quench and vibrations of the glass with PET-MAD, 6 runs (120 atoms): 2,006 to 2,578 s each on 4 vCPUs (AMD EPYC).", "r²SCAN relaxation of the glass in our DFT code, 6 runs (120 atoms): 99 to 518 s each on 16 vCPUs (AMD EPYC, Intel Xeon).", "levels of the glass in our DFT code, once with HSE06 and twice with dielectric-dependent PBE0, 6 runs (120 atoms): 334 to 900 s each on 16 vCPUs (AMD EPYC, Intel Xeon).", "melt and quench of the insulator on the channel with PET-MAD, 10 runs (290 atoms): 905 to 1,876 s each on 16 vCPUs (AMD EPYC, Intel Xeon).", "r²SCAN relaxation of the stack in our DFT code, 10 runs (386 atoms): 209 to 1,220 s each on 16 vCPUs (AMD EPYC, Intel Xeon)."]}